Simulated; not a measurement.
{"material": "amorphous Tb₀.₇B₀.₃O₁.₅ on GaN", "family": "amorphous insulators on GaN and silicon carbide", "design": {"channel": "GaN", "host": "Tb", "guest": "B", "share": 0.3, "nitrogen": 0}, "what": "one cell of amorphous Tb₀.₇B₀.₃O₁.₅", "formula": "Tb28B12O60", "method": "Quenched from the melt with the learned potential PET-MAD, which also gave the vibrations, and relaxed with its cell in r²SCAN (our DFT code). The gap with vibrations is from one snapshot, so its difference from the gap at rest is noisy. A gap is at Γ. It passes over one filled level for every 20 anions, and up to as many empty ones that are spread over fewer than ten atoms. The optical permittivity is from r²SCAN in VASP.", "check_against_measurements": {"summary": "Barriers for holes were compared with 18 photoemission values from three groups, mostly of simple oxides on GaN. A change of insulator within one group's values was 0.63 eV off, against 1.03 eV for predicting no change, but among the metal oxides alone it was hardly better than predicting no change. Barriers for electrons failed the same check (1.6 eV off, no better than no change), and oxynitrides, the interface's own dipole and the other properties are unchecked.", "properties": {"barrier for holes": {"bar": "missed, with an error in a change of 0.63 eV, where 0.5 was allowed and predicting no change gives 1.03", "least_change_taken_as_resolved": "0.65 eV"}}, "failed": {"barrier for electrons": "an error in a change of 1.63 eV, against a bar of 0.50 and 1.60 for predicting no change"}}, "known_limit": "Against 12 measured cases on GaN and SiC, ten of this method's conduction edges were within about 0.8 eV, as often high as low. MgO's was about 3 eV too low, and that of an oxide of Al and Ti 1.5 eV too high. So a change in the barrier for electrons between insulators was no better than predicting none. Where our DFT code holds a lanthanide's 4f shell in the core, it uses pslibrary's PAW files with an added f projector. That projector was set by agreement with VASP, so a repeat in VASP isn't wholly independent.", "caveats": ["The learned potential treated Tb as Y. DFT has Tb with its 4f shell in the core, so the edges leave out any 4f levels.", "By our own rule, a cell is partly crystallised if its cations' strongest Bragg peak is over half a perfect crystal's. Glassy ones have 0.15 to 0.4 of it, and some lie between.", "The hybrid's gaps of these glasses can miss those of real films by about 2 eV either way. Silica's is 9.9 eV against a measured 8.9 (Afanas'ev and Stesmans, 2000), and MgO's barriers on GaN are 2.3 eV for holes and 0.1 for electrons, against a measured 1.2 and 2.8 (Supardan and colleagues, 2019)."], "quench_ps": 14.7, "partly_crystallised": false, "density_g_cm3": 6.864, "optical_permittivity_zz": 3.511, "gap_ev": {"r2scan": 4.381, "hse06": 5.435, "dielectric_dependent_pbe0": 6.491, "dielectric_dependent_pbe0_with_vibrations": 6.215}, "cations": {"B": {"anions_around": 3.083, "median_bond_angstrom": 1.383}, "Tb": {"anions_around": 6.929, "median_bond_angstrom": 2.344}}, "largest_force_left_ev_angstrom": 0.04, "structure_from_learned_potential": {"lattice_angstrom": [[10.992, 0.0, 0.0], [0.0, 10.992, 0.0], [0.0, 0.0, 10.992]], "sites_fractional": [["O", 0.6182, 0.4756, 0.837], ["B", 0.7047, 0.8333, 0.3297], ["Tb", 0.6716, 0.1143, 0.8095], ["B", 0.9922, 0.2048, 0.1669], ["O", 0.5772, 0.2922, 0.0845], ["O", 0.0938, 0.1519, 0.8441], ["O", 0.1655, 0.7717, 0.8208], ["B", 0.8428, 0.7452, 0.6892], ["B", 0.2938, 0.5441, 0.6063], ["Tb", 0.443, 0.386, 0.2367], ["O", 0.7569, 0.2877, 0.8849], ["O", 0.1456, 0.991, 0.3486], ["Tb", 0.058, 0.9548, 0.7983], ["Tb", 0.9885, 0.7306, 0.2068], ["O", 0.3294, 0.3297, 0.0516], ["O", 0.0977, 0.5727, 0.2228], ["O", 0.1837, 0.5124, 0.6582], ["O", 0.317, 0.6135, 0.0819], ["Tb", 0.6273, 0.8855, 0.593], ["O", 0.5238, 0.9951, 0.4527], ["Tb", 0.9158, 0.2784, 0.4737], ["B", 0.8211, 0.492, 0.2822], ["O", 0.889, 0.6154, 0.6568], ["O", 0.3403, 0.1962, 0.5908], ["O", 0.898, 0.4658, 0.3843], ["Tb", 0.2476, 0.7926, 0.0032], ["O", 0.6746, 0.5271, 0.5419], ["Tb", 0.1401, 0.3132, 0.6987], ["O", 0.4068, 0.5213, 0.6523], ["Tb", 0.5225, 0.7002, 0.1588], ["O", 0.2676, 0.9755, 0.9012], ["O", 0.4693, 0.7628, 0.6186], ["Tb", 0.0589, 0.613, 0.7873], ["O", 0.8707, 0.0555, 0.753], ["O", 0.6072, 0.7318, 0.9801], ["O", 0.0875, 0.2462, 0.0923], ["O", 0.5154, 0.2356, 0.7143], ["Tb", 0.2464, 0.1559, 0.9834], ["O", 0.0326, 0.6236, 1.0], ["O", 0.6559, 0.7586, 0.42], ["O", 0.8905, 0.8481, 0.0761], ["Tb", 0.4686, 0.3512, 0.8979], ["Tb", 0.7829, 0.9943, 0.1415], ["O", 0.088, 0.416, 0.8726], ["Tb", 0.2107, 0.2077, 0.3538], ["O", 0.4097, 0.8607, 0.1227], ["B", 0.1771, 0.9729, 0.2282], ["O", 0.7164, 0.3172, 0.5374], ["O", 0.9279, 0.4364, 0.057], ["B", 0.3899, 0.2233, 0.7008], ["O", 0.8185, 0.6155, 0.2508], ["O", 0.0204, 0.7168, 0.4128], ["Tb", 0.8344, 0.6573, 0.4613], ["O", 0.4694, 0.5775, 0.2952], ["O", 0.9271, 0.7893, 0.782], ["O", 0.7138, 0.7376, 0.7325], ["O", 0.5891, 0.0849, 0.1488], ["O", 0.8444, 0.8237, 0.5821], ["O", 0.147, 0.9364, 0.6294], ["Tb", 0.4524, 0.0029, 0.2692], ["O", 0.2872, 0.5976, 0.4925], ["O", 0.6308, 0.865, 0.2343], ["O", 0.5248, 0.9717, 0.7538], ["O", 0.9361, 0.3304, 0.6818], ["O", 0.2554, 0.062, 0.1817], ["Tb", 0.7153, 0.4321, 0.0316], ["Tb", 0.519, 0.6435, 0.7902], ["Tb", 0.0182, 0.9072, 0.4832], ["Tb", 0.1273, 0.5162, 0.4005], ["O", 0.4015, 0.7785, 0.8692], ["B", 0.8385, 0.0701, 0.6332], ["Tb", 0.5314, 0.186, 0.5059], ["O", 0.8235, 0.8736, 0.3297], ["B", 0.6445, 0.4116, 0.4994], ["O", 0.4988, 0.1385, 0.9601], ["B", 0.3958, 0.5501, 0.0101], ["O", 0.4174, 0.1949, 0.3314], ["O", 0.8944, 0.1578, 0.1035], ["B", 0.5566, 0.1723, 0.0671], ["Tb", 0.3312, 0.8812, 0.7159], ["O", 0.8454, 0.5643, 0.9084], ["Tb", 0.7877, 0.7792, 0.9265], ["O", 0.7134, 0.0772, 0.6108], ["O", 0.7436, 0.4125, 0.2328], ["O", 0.708, 0.9726, 0.9523], ["O", 0.5386, 0.3899, 0.4399], ["O", 0.1383, 0.875, 0.1621], ["O", 0.3713, 0.5274, 0.8921], ["Tb", 0.4901, 0.6115, 0.4808], ["O", 0.9192, 0.082, 0.5388], ["O", 0.0015, 0.2098, 0.2901], ["O", 0.318, 0.2527, 0.7994], ["Tb", 0.5092, 0.9225, 0.9535], ["Tb", 0.7772, 0.4472, 0.7198], ["B", 0.9391, 0.5406, 0.9903], ["O", 0.1097, 0.3184, 0.4925], ["Tb", 0.1594, 0.4483, 0.0863], ["O", 0.5072, 0.5117, 0.0611], ["O", 0.2452, 0.3884, 0.2833], ["Tb", 0.9542, 0.2665, 0.9191]]}, "structure_after_r2scan": {"lattice_angstrom": [[10.989, -0.053, -0.142], [-0.053, 11.066, 0.023], [-0.142, 0.023, 11.023]], "sites_fractional": [["O", 0.6192, 0.4758, 0.8377], ["B", 0.7033, 0.834, 0.3294], ["Tb", 0.6706, 0.1147, 0.8081], ["B", 0.9978, 0.2054, 0.1713], ["O", 0.5779, 0.2915, 0.0793], ["O", 0.0928, 0.1555, 0.8488], ["O", 0.1651, 0.7731, 0.8156], ["B", 0.8407, 0.747, 0.6896], ["B", 0.2931, 0.544, 0.6104], ["Tb", 0.4447, 0.3839, 0.2347], ["O", 0.7553, 0.2885, 0.8865], ["O", 0.1449, 0.9918, 0.3486], ["Tb", 0.0583, 0.9577, 0.7991], ["Tb", 0.992, 0.7304, 0.2097], ["O", 0.3317, 0.3319, 0.049], ["O", 0.1063, 0.5764, 0.2246], ["O", 0.1829, 0.5161, 0.6622], ["O", 0.321, 0.61, 0.0791], ["Tb", 0.624, 0.8832, 0.5922], ["O", 0.5235, 0.9919, 0.4496], ["Tb", 0.9161, 0.2799, 0.4734], ["B", 0.8217, 0.4907, 0.2827], ["O", 0.8876, 0.619, 0.6568], ["O", 0.3422, 0.192, 0.5783], ["O", 0.9017, 0.4688, 0.3849], ["Tb", 0.2445, 0.7888, 0.0041], ["O", 0.677, 0.525, 0.5408], ["Tb", 0.1361, 0.3185, 0.7051], ["O", 0.4064, 0.5161, 0.6549], ["Tb", 0.5237, 0.6998, 0.1615], ["O", 0.2631, 0.9739, 0.9022], ["O", 0.4659, 0.7602, 0.6189], ["Tb", 0.0552, 0.6154, 0.7875], ["O", 0.8691, 0.0577, 0.751], ["O", 0.6069, 0.7314, 0.9802], ["O", 0.0904, 0.2474, 0.0956], ["O", 0.5143, 0.2343, 0.7092], ["Tb", 0.2473, 0.1544, 0.9866], ["O", 0.034, 0.6279, 0.0016], ["O", 0.6519, 0.757, 0.4152], ["O", 0.892, 0.8505, 0.0796], ["Tb", 0.4675, 0.3505, 0.8909], ["Tb", 0.784, 0.9951, 0.142], ["O", 0.0851, 0.4196, 0.8767], ["Tb", 0.2187, 0.206, 0.3696], ["O", 0.4086, 0.8575, 0.1206], ["B", 0.1777, 0.9727, 0.23], ["O", 0.7165, 0.316, 0.5322], ["O", 0.9312, 0.4401, 0.0608], ["B", 0.3885, 0.2199, 0.6909], ["O", 0.8171, 0.6125, 0.2472], ["O", 0.0201, 0.7184, 0.4148], ["Tb", 0.8332, 0.6591, 0.46], ["O", 0.4641, 0.5757, 0.2949], ["O", 0.9251, 0.7919, 0.7834], ["O", 0.7126, 0.7355, 0.732], ["O", 0.5893, 0.0846, 0.1436], ["O", 0.8404, 0.8244, 0.5826], ["O", 0.1418, 0.9424, 0.6296], ["Tb", 0.4533, 0.0034, 0.2646], ["O", 0.2857, 0.599, 0.4971], ["O", 0.6315, 0.8693, 0.2323], ["O", 0.5221, 0.9697, 0.7525], ["O", 0.9333, 0.3315, 0.6814], ["O", 0.256, 0.0608, 0.1834], ["Tb", 0.7158, 0.4339, 0.032], ["Tb", 0.5192, 0.6456, 0.792], ["Tb", 0.0129, 0.911, 0.4804], ["Tb", 0.1282, 0.5137, 0.4026], ["O", 0.3982, 0.7778, 0.87], ["B", 0.8344, 0.0715, 0.6315], ["Tb", 0.5371, 0.1842, 0.5036], ["O", 0.8237, 0.87, 0.3337], ["B", 0.6445, 0.4108, 0.4975], ["O", 0.4958, 0.1382, 0.9558], ["B", 0.3996, 0.5476, 0.0093], ["O", 0.4237, 0.1944, 0.3276], ["O", 0.898, 0.1583, 0.1077], ["B", 0.5561, 0.1725, 0.0624], ["Tb", 0.3274, 0.8781, 0.7141], ["O", 0.8487, 0.5629, 0.9061], ["Tb", 0.7892, 0.7791, 0.9283], ["O", 0.7084, 0.0776, 0.6091], ["O", 0.7441, 0.408, 0.2366], ["O", 0.7097, 0.9723, 0.9513], ["O", 0.5354, 0.391, 0.4405], ["O", 0.141, 0.8734, 0.1649], ["O", 0.3745, 0.5271, 0.891], ["Tb", 0.4886, 0.6069, 0.4815], ["O", 0.9118, 0.0834, 0.5363], ["O", 0.0088, 0.2111, 0.2941], ["O", 0.3169, 0.246, 0.7884], ["Tb", 0.5084, 0.9223, 0.9539], ["Tb", 0.7765, 0.4505, 0.72], ["B", 0.9422, 0.5418, 0.9912], ["O", 0.1112, 0.3202, 0.4986], ["Tb", 0.1622, 0.4483, 0.0895], ["O", 0.5116, 0.5116, 0.0621], ["O", 0.247, 0.3843, 0.2872], ["Tb", 0.9532, 0.2673, 0.9247]]}, "run_times": ["r²SCAN and HSE06 on the channel's crystal in our DFT code (4 atoms): 11 s on 16 vCPUs (Intel Xeon).", "melt, quench and vibrations of the glass with PET-MAD, 6 runs (100 atoms): 920 to 1,463 s each on 4 vCPUs (AMD EPYC, Intel Xeon).", "r²SCAN relaxation of the glass in our DFT code, 6 runs (100 atoms): 214 to 857 s each on 16 vCPUs (Intel Xeon).", "levels of the glass in our DFT code, once with HSE06 and twice with dielectric-dependent PBE0, 6 runs (100 atoms): 254 to 576 s each on 16 vCPUs (Intel Xeon).", "melt and quench of the insulator on the channel with PET-MAD, 10 runs (287 atoms): 824 to 1,952 s each on 16 vCPUs (AMD EPYC, Intel Xeon).", "r²SCAN relaxation of the stack in our DFT code, 10 runs (377 atoms): 427 to 1,241 s each on 16 vCPUs (Intel Xeon)."]}